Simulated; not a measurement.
{"formula": "Y6GaSe3S2", "space_group": "C2/m", "property": "relaxed structure and formation energy", "method": {"name": "r²SCAN", "program": "dft", "known_error": "On compounds other than oxides and halides in our tests, it missed measured formation enthalpies by 0.06 eV per atom and volumes by 1.6% on average. Its competing phases and elements may have used one too. Put on one zero, their energies agreed within 0.13 meV per atom in nine of ten, but about one magnetic run in fifty ended in another state."}, "notes": ["A learned potential took the relaxation's first steps, and DFT finished it. No distortion of lower symmetry was looked for, except any that an order of spins or orbitals brings, so the crystal may be unstable against one.", "The hull is built from a list of measured and predicted phases of these elements, in the same method. Most of those were relaxed by a learned potential and then loosely by DFT, which in a few left the potential's cell as it was.", "In our tests the cohesive energies of 22 transition metals missed by 0.4 eV per atom on average, and a compound carries its elements' errors in proportion.", "The states at the Fermi level are averaged over about 0.1 eV.", "A label such as Y1 counts that element's sites, in the structure's order.", "Our list of phases has no other structure of this formula, so none was compared."], "structure": {"cell": {"a": 6.973, "b": 12.08, "c": 7.075, "beta": 109.16}, "sites": [["Y", "4i", 0.2539, 0, 0.7667], ["Y", "8j", 0.2436, 0.1658, 0.2335], ["Ga", "2a", 0, 0, 0], ["Se", "2d", 0, 0.5, 0.5], ["Se", "4h", 0, 0.1678, 0.5], ["S", "4g", 0, 0.3335, 0]], "relaxed_in": "r²SCAN", "before_relaxation": {"source": "a calculated one from the Alexandria database", "space_group": "C2/m", "cell": {"a": 7.002, "b": 12.08, "c": 7.095, "beta": 109.09}, "sites": [["Y", "4i", 0.2562, 0, 0.7669], ["Y", "8j", 0.2448, 0.1671, 0.234], ["Ga", "2a", 0, 0, 0], ["Se", "2d", 0, 0.5, 0.5], ["Se", "4h", 0, 0.167, 0.5], ["S", "4g", 0, 0.3334, 0]]}}, "values": {"formation_energy_eV_per_atom": -1.938, "energy_above_hull_meV_per_atom": 1, "cohesive_energy_eV_per_atom": 5.36, "band_gap_eV": 0.0, "states_at_fermi_level_per_eV_per_atom": 0.35, "unenhanced_sommerfeld_coefficient_mJ_per_K2_per_mol_of_atoms": 0.83, "density_g_per_cm3": 5.33, "volume_Å3_per_atom": 23.46, "magnetic_order": "none", "dimensions_of_bonding": 3, "is_polar": false, "nearest_neighbours_Å": {"Y–Ga": 2.79, "Y–S": 2.8, "Y–Se": 2.92}, "neighbours": {"Y1": "1 Ga at 2.79 Å, 2 S at 2.80 Å and 3 Se (2 at 2.93 and 1 at 2.94 Å)", "Y2": "1 Ga at 2.79 Å, 2 S at 2.80 and 2.81 Å and 3 Se (2 at 2.92 and 1 at 2.93 Å)", "Ga": "6 Y at 2.79 Å [octahedron]", "Se1": "6 Y (4 at 2.92 and 2 at 2.94 Å)", "Se2": "6 Y (2 at 2.92 and 4 at 2.93 Å)", "S": "6 Y (4 at 2.80 and 2 at 2.81 Å)"}, "shortest_distances_of_other_pairs_Å": {"Y–Y": 3.88}, "lowest_mixture_of_other_formulas": [{"formula": "Y5GaSe4", "space_group": "I4/m", "share_of_atoms": 0.625, "formation_energy_eV_per_atom": -1.832, "structure_is_from": "Alexandria"}, {"formula": "Y5GaS4", "space_group": "I4/m", "share_of_atoms": 0.208, "formation_energy_eV_per_atom": -1.998, "structure_is_from": "Alexandria"}, {"formula": "YS", "space_group": "Fm-3m", "share_of_atoms": 0.167, "formation_energy_eV_per_atom": -2.264, "structure_is_from": "the Materials Project"}], "energy_above_that_mixture_meV_per_atom": 1}, "notes_on_the_results": {"notes": ["Through its 3 Se and 2 S, each Y shares edges with 8 Y, and corners with 9 Y (Y–S/Se–Y 86 to 180°). That count leaves out Ga.", "The formation energy is relative to hcp Y (ferromagnetic in r²SCAN, unlike the real metal; the moments lower that metal by about 40 meV per Y atom), α-Ga, trigonal Se and orthorhombic S₈.", "The relaxed crystal is itself among the listed phases, one from Alexandria.", "No lower state came from starting with parallel spins."]}, "run_times": {"relaxation_and_ground_state": ["The learned potential PET-MAD, first guess at the structure, which DFT may not use (12 atoms): 12 s on 4 vCPUs (Intel Xeon).", "r²SCAN single point, 2 runs (12 atoms): 18 s (5×5×5 k-mesh, light settings) and 22 s (32 k-points, spin-polarised) on 4 vCPUs (AMD EPYC).", "r²SCAN single point, 3 runs (12 atoms): from 6 s (5×5×5 k-mesh, spin-polarised, light settings) to 17 s (288 k-points) on 16 vCPUs (AMD EPYC), summing to 35 s.", "r²SCAN relaxation, 2 runs (12 atoms): 16 s (135 k-points, 5 steps) and 23 s (288 k-points, 4 steps) on 16 vCPUs (AMD EPYC).", "r²SCAN single point with band energies (12 atoms, 180 k-points, bands at 222 k-points): 25 s on 16 vCPUs (AMD EPYC).", "Together these used 30 vCPU-minutes."]}}